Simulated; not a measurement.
{"formula": "InAm2NbO7", "space_group": "Imma", "property": "magnetic ground state among collinear orders", "method": {"name": "r²SCAN", "program": "dft", "known_error": "On compounds of Ce, Yb and the actinides in our tests, it told rightly whether a magnet has a net moment or is an antiferromagnet in 29 of 41, and gave moments to 30 of 43 that have no magnetic order."}, "notes": ["The moments are spins alone, and a site's is that within a sphere whose radius is about 0.4 of its atom's shortest bond.", "A label such as Am1 counts that element's sites, in the structure's order.", "The values with spin–orbit coupling rest on a further run, with no atom moved and the spins started along c. All the others leave it out.", "Nearly all the compounds of Am from which the hull is built are copies of like elements' compounds, so a missing competing phase is likelier than usual.", "A partly filled 5f shell has several states in r²SCAN, and a calculation can end in one that is up to 0.1 eV per atom above the lowest, with another gap and another ranking of the magnetic orders. In our tests against measurement, r²SCAN bound trivalent americium too weakly, by about 0.8 eV for each Am atom, and tetravalent by 0.4. So it can make americium divalent where it really isn't.", "The moments on americium are the spins alone, without the orbital moment. In trivalent americium, the usual kind, the orbital moment cancels the spin, so americium may really have no moment.", "r²SCAN puts the filled 5f levels of americium too high and the empty ones too low, so the real gap may be much wider than r²SCAN's, as it was by 1.5 to 2 eV in our tests of three dioxides.", "The ground state's two gaps alone don't show whether spin–orbit coupling has inverted the bands."], "caution": "Some of these results are doubtful; see the notes after them.", "structure": {"cell": {"a": 7.362, "b": 7.604, "c": 10.609}, "sites": [["In", "4c", 0.25, 0.25, 0.25], ["Am", "4a", 0, 0, 0], ["Am", "4d", 0.25, 0.25, 0.75], ["Nb", "4b", 0, 0, 0.5], ["O", "4e", 0, 0.25, 0.1473], ["O", "4e", 0, 0.25, 0.5582], ["O", "4e", 0, 0.25, 0.8719], ["O", "16j", 0.1991, 0.0283, 0.3758]], "relaxed_in": "r²SCAN", "starting_structure": "a guess, made by putting other elements into another crystal's structure, with its cell estimated from like compounds, by learned potentials and a fit to DFT's volumes"}, "values": {"magnetic_order": "ferromagnetic", "kind_of_order_is_decided_in_this_method": true, "net_moment_μB_per_formula_unit": 12.0, "magnetisation_T": 0.94, "site_moments_μB": {"Am1": 5.43, "Am2": 5.36, "O1": -0.04, "O3": -0.08}, "with_spin_orbit": {"sizes_of_spin_moments_μB": {"Am": 5.22}, "net_spin_moment_μB_per_formula_unit": 11.7}, "without_it_on_the_same_k_points": {"sizes_of_spin_moments_μB": {"Am": 5.4}, "net_spin_moment_μB_per_formula_unit": 12.0}, "list_of_orders": [{"order": "parallel spins", "energy_meV_per_magnetic_atom": 0}, {"order": "spins opposed in none of the Am2–Am2 pairs at 3.68 Å, 1/4 of the Am1–Am2 pairs at 3.75 Å and half of the Am1–Am1 pairs at 3.80 Å", "energy_meV_per_magnetic_atom": 3.6}, {"order": "spins opposed in none of the Am2–Am2 pairs at 3.68 Å, half of the Am1–Am2 pairs at 3.75 Å and all of the Am1–Am1 pairs at 3.80 Å", "energy_meV_per_magnetic_atom": 7.0}, {"order": "spins opposed in all of the Am2–Am2 pairs at 3.68 Å, half of the Am1–Am2 pairs at 3.75 Å and none of the Am1–Am1 pairs at 3.80 Å", "energy_meV_per_magnetic_atom": 14.0}]}, "ground_state": {"method": "r²SCAN", "program": "dft", "energy_above_hull_meV_per_atom": 8}, "notes_on_the_results": {"notes": ["By their coarse meshes of k-points, the list's energies can be several meV off.", "This is the lowest state found from 12 collinear starts. The list's distances and energies, per Am, are from rougher runs with fewer k-points, on the structure relaxed from parallel spins. With the full k-points, and relaxed only where that promised a gain, the best other state lies 3.6 meV per Am higher. The list leaves out further states, from +7.1 up."]}}